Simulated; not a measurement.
{"formula": "Al2TeSe2", "space_group": "I4_1md", "property": "point defect", "of": {"defect": "N on Se's site"}, "method": {"name": "HSE06 supercell at one k-point, with the atoms held where r²SCAN+rVV10 left them after a search in PBEsol, and corrected for its size", "program": "VASP 6.6.1, with our DFT code for the band gap and the permittivities, and pydefect 0.10.1 for the correction", "known_error": "Only two deep acceptors' levels were checked, which were 0.06 and 0.13 eV deeper than measured; it binds localised holes less deeply than our study in r²SCAN, by up to 2 eV in the widest gaps."}, "notes": ["Charges from +1 to −1 were calculated, in a supercell of 50 atoms whose images lie 10.7 Å apart. There, at one mean-value k-point, away from Γ, VASP relaxed eight defect structures with PBEsol, and then, with r²SCAN+rVV10, the best at each charge that the defect held. A relaxation stops, often at its first step in the second functional, once it is predicted to gain under 4 meV more in the first or 8 meV in the second, and that gain is counted. One that runs out of steps may have up to 50 meV left. The size correction (after Kumagai and Oba) uses a static permittivity of 6.8 to 8.1 by axis.", "Only the nearest neighbours are listed, so longer bonds may be left out.", "The remaining notes are on the crystal's structure and ground state.", "The gap in r²SCAN+rVV10 is typically 20 to 30% too narrow, by our tests.", "With spin–orbit coupling a gap in r²SCAN+rVV10 is usually too narrow, so it needn't be nearer the real one than the gap without."], "caution": "Some of these results are doubtful; see the notes after them.", "values": {"host_band_gap_eV": 3.29, "stable_charges": [0, -1], "further_charges_may_be_stable": true, "transition_levels": [{"charges": "0/-1", "above_valence_band_eV": null, "below_conduction_band_eV": null}]}, "structure": {"cell": {"a": 7.27, "c": 10.669}, "sites": [["Al", "8b", 0, 0.2213, 0], ["Te", "4a", 0, 0, 0.6017], ["Se", "8b", 0, 0.25, 0.2249]], "relaxed_in": "r²SCAN+rVV10", "starting_structure": "a calculated one, made by putting other elements into a structure from the Materials Project or the Crystallography Open Database and relaxing it with the learned potential PET-OMat"}, "ground_state": {"method": "r²SCAN+rVV10", "program": "our DFT code", "energy_above_hull_meV_per_atom": 0, "magnetic_order": "none"}, "notes_on_the_results": {"notes": ["VASP then ran HSE06 on three of the defect's structures and on the perfect cell, with the atoms held. Those are the states that were stable in r²SCAN or might become so, and the hybrid hasn't tested any other charge. The valence-band top is the perfect cell's highest level, moved by r²SCAN's step from its k-point to the true top, and the gap of 3.3 eV is HSE06's by our DFT code. These values leave out spin–orbit coupling, which narrows the ground state's gap by 0.12 eV.", "As the Fermi level rises through the gap, the defect's charge goes from 0 to −1. (0/−1) isn't settled: at a charge of 0, the study in r²SCAN, with self-interaction taken out, traps its hole, and the hybrid binds it less than that study does, and by under 0.6 eV if at all, on a structure from that study. It isn't known whether the defect can turn positive.", "Counting from the valence-band top, the study from r²SCAN+rVV10's energies, in the same gap, has (0/−1) at 0.69 eV. That study's energy at a charge of 0 isn't plain r²SCAN's, whose self-interaction tends to spread a carrier. The trapped hole's energy is taken from its orbital, as calculated in the same structure without that carrier.", "At a charge of −1, it has 3 Al at 1.81 to 1.84 Å, where Se had 3 Al at 2.41 to 2.44 Å, and lies 0.7 Å off the site.", "With self-interaction taken out, the study in r²SCAN traps a hole 0.69 eV from the valence-band top, at a charge of 0. Methods can differ by half an eV or more on such a carrier, even on one structure.", "These further numbers aren't settled. A state at a charge of 0 isn't counted, since a carrier is bound less than in r²SCAN with its self-interaction taken out. If it is counted, then by HSE06's own states, at 0 and −1, (0/−1) lies 0.38 eV above the valence-band top.", "No starting structure put a second hole into the first one's distortion, so a state with two may lie lower than any here, which would deepen its level or add one.", "HSE06 often makes so wide a gap too narrow, by a few tenths of an eV or, in the widest, by over 2 eV, so levels may lie further from one edge or both than is given, and one just inside the true gap may be missed."]}, "run_times": {"this_property": ["Our DFT code, r²SCAN single point, 2 runs (10 atoms): 10 s (75 k-points) and 13 s (5×5×5 k-mesh) on 4 vCPUs (AMD EPYC).", "Our DFT code, r²SCAN single point with band energies, 2 runs (10 atoms, 75 k-points): 21 s (bands at 43 k-points) and 21 s (bands at 28 k-points) on 4 vCPUs (AMD EPYC).", "Our DFT code, HSE06 single point with band energies (10 atoms, 75 k-points, bands at 2 k-points): 1.7 min on 16 vCPUs (Intel Xeon).", "Our DFT code, r²SCAN single point with band energies (10 atoms, 75 k-points, bands at 4 k-points): 13 s on 4 vCPUs (Intel Xeon).", "Our DFT code, r²SCAN DFPT Γ-point phonons, permittivity and Born charges with their ground state (10 atoms, 75 k-points, further k-points of its own for the field's response): 65 s on 16 vCPUs (Intel Xeon).", "pydefect, finite-size charge corrections, 17 runs: 2 to 3 s each on 4 vCPUs (AMD EPYC), summing to 38 s.", "Its runs, timed or not, include those on the perfect crystal, and the semilocal search for the defect's structures."]}}